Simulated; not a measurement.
{"formula": "KEu2Cd2Sb3", "space_group": "Pnma", "property": "orbital make-up of the electronic states", "method": {"name": "r²SCAN+rVV10, with Löwdin's projections of the states", "program": "our DFT code", "known_error": "In our tests on 61 crystals, our DFT code and VASP agreed within 0.05 eV on a centre and 1 point on a share nine times in ten, but another choice of orbitals often changes a share by 10 to 60% of itself, and typically moves a centre by 0.1 eV, or by 0.3 for an early metal's d and 0.7 for a metal's p."}, "notes": ["Our DFT code projects the states on free atoms' orbitals, made orthogonal by Löwdin's method, and our own script averages over energy, so counts and shares are approximate.", "A shell's centre is the mean energy of the middle 80% of its filled states, over all its element's atoms, and its marks are the means around their 10% and 90% points. Its count includes its share of the bonds, so a formally empty shell has one too.", "In our tests against measurement (in arXiv:1505.05245 and arXiv:2007.11150), r²SCAN put the d states of Zn and Cd 1.6 to 3.2 eV too high.", "Energies are from the Fermi level, and states are counted down to −12 eV, or −17 for K 3p, Eu 5d, Cd 4d, Sb 5s and Sb 5p. A shell may have gaps between its marks, so its centre is a mean and needn't be a level. Weight in a distant band can pull a mark far out, and the centre too.", "Densities of states are of both spins, and are converged to about 5%, except beside narrow peaks and in dips. Those at the Fermi level are averaged over about 0.1 eV, so beside a steep edge they take in its tail.", "The empty d shell of K isn't projected on, though those of Ca, Sr and Ba are. So the other atoms' figures take in part of that weight, and can read up to about a fifth higher than they would beside one of those three.", "The rest of the states lies in shells that aren't named, such as most elements' outer s, or in no orbital, as between the atoms. Most metals' empty p shells aren't projected on, so their neighbours' counts and shares take in part of that weight.", "The d shell of Eu is wide enough to take in part of the neighbours' states, so its weight in the filled states and at the Fermi level can be too high.", "These states are calculated without spin–orbit coupling, which would split Eu 4f and Sb 5p.", "The remaining notes are on the crystal's structure and ground state.", "r²SCAN can make the volume of a compound of divalent Eu 5% too small."], "caution": "The crystal's structure or ground state is in some doubt; see the notes after the results.", "structure": {"cell": {"a": 12.456, "b": 4.818, "c": 16.058}, "sites": [["K", "4c", 0.0905, 0.25, 0.0402], ["Eu", "4c", 0.1391, 0.25, 0.7761], ["Eu", "4c", 0.4005, 0.25, 0.9213], ["Cd", "4c", 0.1254, 0.25, 0.2767], ["Cd", "4c", 0.1984, 0.25, 0.5719], ["Sb", "4c", 0.2894, 0.25, 0.408], ["Sb", "4c", 0.3822, 0.25, 0.6867], ["Sb", "4c", 0.4192, 0.25, 0.1255]], "relaxed_in": "r²SCAN+rVV10", "starting_structure": "a calculated one from the Materials Project"}, "values": {"filled_shells": {"K 3p": {"electrons_per_atom": 6.0, "centre_eV": -15.52, "lower_mark_eV": -15.7, "upper_mark_eV": -15.4}, "Eu 5d": {"electrons_per_atom": 1.6, "centre_eV": null, "lower_mark_eV": null, "upper_mark_eV": -1.3}, "Eu 4f": {"electrons_per_atom": 6.9, "centre_eV": -0.35, "lower_mark_eV": -0.4, "upper_mark_eV": -0.3}, "Cd 4d": {"electrons_per_atom": 10.0, "centre_eV": -9.7, "lower_mark_eV": -10.2, "upper_mark_eV": -9.1}, "Sb 5s": {"electrons_per_atom": 1.6, "centre_eV": -9.59, "lower_mark_eV": -10.6, "upper_mark_eV": -6.9}, "Sb 5p": {"electrons_per_atom": 4.2, "centre_eV": -2.57, "lower_mark_eV": -4.7, "upper_mark_eV": -1.4}}, "states_at_the_fermi_level_per_eV_per_atom": 0.11, "mean_states_per_eV_per_atom_in_ranges_from_the_fermi_level": {"−1.5 to 0 eV": 1.3, "−0.3 to 0 eV": null, "0 to 0.3 eV": 0.11, "0 to 1.5 eV": 0.36}, "shares_at_the_fermi_level_percent": {"Eu 4f": 59, "Sb 5p": 18, "Eu 5d": 13, "Sb 5s": 1, "the rest": 8}, "states_at_the_fermi_level_per_eV_per_atom_of_its_element": {"Eu 5d": 0.055, "Eu 4f": 0.25, "Cd 4d": 0.001, "Sb 5s": 0.002, "Sb 5p": 0.052}}, "ground_state": {"method": "r²SCAN+rVV10", "program": "our DFT code", "energy_above_hull_meV_per_atom": 0, "magnetic_order": "ferromagnetic", "kind_of_order_is_decided_in_this_method": false}, "notes_on_the_results": {"notes": ["Part of Eu 5d lies far down, among the s bands, which pull its lower mark down to −9.6 eV, and can pull its centre too, which comes out at −3.54 eV, so neither is given as a value.", "No value is given for the mean density of states from −0.3 to 0 eV, since the k-mesh may be too coarse for it.", "Within 1.5 eV of the Fermi level the density of states, per eV and atom and averaged over about 0.1 eV, is highest (7.50) at −0.35 eV. It stays above half of that from −0.47 to −0.23 eV. Within 1.5 eV of the Fermi level it is lowest (0.042) at −0.70 eV.", "The remaining notes are on the crystal's structure and ground state.", "The magnetic order is undecided, since the lowest states are too close to rank with confidence.", "r²SCAN puts europium's filled 4f states too high, which often closes a gap, and then makes its magnetic order unreliable. In that functional the crystal's electrons nearly fill whole bands, so the real one may well be a semiconductor.", "r²SCAN+rVV10 can choose the wrong magnetic order in a metal."]}, "run_times": {"this_property": ["Our DFT code, r²SCAN+rVV10 single point with density of states (32 atoms, 72 k-points, 336-point k-mesh for the density of states, spin-polarised): 20 min on 16 vCPUs (Intel Xeon)."]}}